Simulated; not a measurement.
{"formula": "Sc6ZrIn", "space_group": "P4/mmm", "property": "magnetic ground state among collinear orders", "method": {"name": "r²SCAN", "program": "dft", "known_error": "On metals with no moment on V to Ni or in an f shell in our tests, it told rightly whether a magnet has a net moment or is an antiferromagnet in 4 of 7, gave moments to 7 of 18 that have no magnetic order, and made weak magnets' moments several times too large. Its competing phases and elements may have used any of our builds. Put on one zero, their energies agreed within 0.13 meV per atom in nine of ten, but about one magnetic run in fifty ended in another state."}, "notes": ["The moments are spins alone, and a site's is that within a sphere whose radius is about 0.4 of its atom's shortest bond.", "A label such as Sc2 counts that element's sites, in the structure's order."], "caution": "Some of these results are doubtful; see the notes after them.", "structure": {"cell": {"a": 4.592, "c": 9.037}, "sites": [["Sc", "1a", 0, 0, 0], ["Sc", "1b", 0, 0, 0.5], ["Sc", "4i", 0, 0.5, 0.2498], ["Zr", "1c", 0.5, 0.5, 0], ["In", "1d", 0.5, 0.5, 0.5]], "relaxed_in": "r²SCAN", "starting_structure": "a calculated one from the Alexandria database"}, "values": {"magnetic_order": "antiferromagnetic", "kind_of_order_is_decided_in_this_method": false, "net_moment_μB_per_formula_unit": 0.0, "site_moments_μB": {"Sc2": [0.5, -0.5], "Sc3": [0.33, -0.33]}, "list_of_orders": [{"order": "the ground state's order (spins opposed in all of the Sc3–Sc3 pairs at 4.52 Å, none at 4.56 Å, none of the Sc2–Sc2 pairs at 4.57 Å and none of the Sc3–Sc3 pairs at 4.57 Å)", "energy_meV_per_magnetic_atom": -2.2}, {"order": "parallel spins (0.4 μB on only 1/5 of the Sc)", "energy_meV_per_magnetic_atom": 0}, {"order": "spins opposed in none of the Sc3–Sc3 pairs at 4.52 Å, none at 4.56 Å, half of the Sc2–Sc2 pairs at 4.57 Å and half of the Sc3–Sc3 pairs at 4.57 Å (0.3 μB on only 3/5 of the Sc)", "energy_meV_per_magnetic_atom": 0.0}]}, "ground_state": {"method": "r²SCAN", "program": "dft", "energy_above_hull_meV_per_atom": 52}, "notes_on_the_results": {"notes": ["By their coarse meshes of k-points, the list's energies can be several meV off.", "The magnetic order is undecided, since the lowest states are too close to rank with confidence. One of them has a net moment of 1.0 μB per formula unit, and the values are for another. Spins are parallel out to 3.25 Å, and opposed in half of the Sc3–Sc3 pairs at 4.52 Å and in none of the Sc2–Sc2 pairs at 4.59 Å. The spins form (001) layers 2.3 to 4.5 Å apart, three up and three down. DFT often gives a metal weak moments that the real one lacks, so this one's may not be real.", "This is the lowest state found from seven collinear starts. The list's distances and energies, per magnetic atom, are from rougher runs with fewer k-points, on the structure relaxed from parallel spins. With the two compared states relaxed and with the full k-points, this state lies 3.2 meV per magnetic atom below parallel spins. The list leaves out further states, from +2.4 up. The atoms that count as magnetic here are 5/6 of the Sc."]}}